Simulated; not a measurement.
{"material": "amorphous Ge₂₉Si₂₁Te₄₂Se₈", "nominal_atomic_percent": {"Ge": 29.0, "Se": 8.0, "Si": 21.0, "Te": 42.0}, "how_its_cells_were_made": "A learned potential (a NEP) cooled 6 melts of about 100 atoms (starting temperature 1200 K) at 0.7 K/ps, under 0.3 GPa, and another, PET-MAD, annealed them. VASP, in r²SCAN+rVV10 without spin, then relaxed each glass's atoms and volume at 0 K. The melts were cooled under a load, which was chosen to bring six trial glasses near their measured densities. So fast a quench leaves more disorder than a real glass has, and the composition may really crystallise or unmix.", "cell": "Number 1 of 6. One cell's values scatter about the glass's.", "atoms_in_the_cell": {"Ge": 29, "Se": 8, "Si": 21, "Te": 42}, "structure": {"method": "A learned potential's quench, last relaxed in r²SCAN+rVV10 by our DFT code.", "cubic_cell_side_angstrom": 14.602, "positions_angstrom": {"Ge": [[12.44, 6.75, 8.83], [8.45, 10.85, 10.5], [4.28, 2.17, 7.56], [12.67, 7.0, 12.7], [14.28, 1.02, 1.75], [9.85, 0.54, 2.91], [0.03, 6.66, 7.56], [13.03, 0.1, 5.96], [6.09, 11.2, 11.25], [13.36, 3.31, 2.55], [6.78, 0.01, 12.13], [6.5, 3.21, 6.95], [5.03, 4.62, 3.87], [11.03, 8.97, 0.61], [6.7, 1.71, 1.23], [9.9, 2.09, 11.57], [13.38, 3.63, 5.01], [8.84, 7.24, 10.78], [0.98, 12.56, 4.11], [14.55, 12.75, 6.47], [9.82, 10.2, 4.45], [13.66, 10.62, 7.5], [2.67, 12.89, 2.2], [3.17, 5.2, 5.52], [1.75, 5.35, 8.79], [11.73, 2.02, 9.84], [7.76, 4.79, 14.17], [10.57, 3.27, 13.66], [2.63, 9.97, 5.09]], "Se": [[2.61, 8.41, 1.45], [4.45, 1.53, 9.83], [13.15, 11.02, 9.84], [10.18, 11.01, 2.03], [0.16, 0.28, 4.06], [10.59, 5.57, 7.8], [6.45, 8.39, 1.08], [13.61, 13.96, 11.95]], "Si": [[11.92, 12.34, 2.82], [13.97, 11.26, 2.81], [0.82, 4.65, 10.89], [4.42, 6.75, 6.94], [6.37, 8.3, 13.39], [2.38, 3.66, 7.2], [6.05, 14.48, 9.79], [12.49, 7.83, 4.81], [8.4, 2.49, 8.29], [6.79, 6.11, 1.37], [0.66, 8.84, 0.33], [13.52, 1.62, 11.55], [13.64, 13.25, 9.76], [6.35, 12.95, 3.49], [5.12, 0.27, 4.16], [1.64, 8.29, 3.59], [13.88, 5.97, 5.39], [10.64, 3.27, 7.95], [14.5, 11.03, 0.51], [1.32, 6.02, 4.17], [14.0, 9.0, 3.42]], "Te": [[11.86, 14.33, 1.24], [11.62, 9.05, 6.89], [12.48, 10.79, 13.61], [6.72, 5.74, 7.39], [11.45, 8.36, 10.7], [7.26, 5.98, 3.88], [5.63, 12.68, 13.33], [7.51, 11.6, 5.22], [12.9, 4.97, 10.85], [10.99, 2.66, 5.55], [10.38, 7.44, 3.52], [4.68, 11.27, 2.58], [3.64, 6.97, 9.37], [13.35, 7.52, 1.4], [13.14, 2.78, 13.79], [3.78, 14.55, 6.25], [11.08, 12.97, 5.09], [8.67, 9.28, 12.76], [1.21, 4.36, 2.27], [4.97, 8.94, 5.9], [9.36, 2.77, 1.38], [9.34, 14.29, 12.37], [1.21, 9.05, 7.43], [1.69, 12.61, 14.36], [5.03, 12.29, 9.11], [3.67, 0.73, 2.13], [0.79, 8.33, 12.41], [6.13, 6.01, 12.47], [11.51, 14.23, 8.77], [7.87, 8.86, 8.82], [6.62, 2.4, 4.35], [0.11, 2.55, 7.14], [10.27, 5.86, 13.87], [5.8, 2.07, 13.35], [1.75, 5.75, 12.93], [1.34, 2.22, 11.2], [7.94, 3.46, 10.56], [7.93, 0.01, 8.09], [4.47, 9.38, 12.19], [1.28, 13.44, 8.64], [7.82, 13.79, 1.52], [4.55, 4.82, 1.34]]}}, "density": {"method": "The volume that VASP's r²SCAN+rVV10 gave after the learned potential's quench.", "known_error": "It was about 4% under the measured density in 32 chalcogenide glasses and films.", "g_per_cm3": 4.63}, "thermal_conductivity": {"method": "Calculated by the harmonic theory of Allen and Feldman, in r²SCAN+rVV10 without spin, by our plane-wave PAW DFT code. That relaxed the cell's atoms again at its volume, to 0.003 eV/Å, and found its force constants by perturbation theory, at 300 eV and Γ. They were interpolated to 4×4×4 wavevectors. The long-ranged forces of the Born charges are left out in this cell, where the filled and empty levels at that k-point, which may be a defect's, lie within 0.5 eV, and the levels there are smeared by 0.05 eV. A mode's diffusivity sums its couplings to the others by the heat flux, and we gave that sum's delta function a Gaussian's standard deviation of 0.39 meV, which is four spacings of the lower half of the modes. The modes have Bose–Einstein statistics, and the structure is frozen at every temperature. Anharmonicity, the long free paths of sound waves, any electrons' heat and a film's interfaces are left out.", "known_error": "It usually reads low, and it failed its check on changes. For about 35 chalcogenide glasses and films at room temperature, it gave a median of about 0.75 of the measured value, and 0.6 to 1.15 for eight in ten. Most bulk selenides read about 0.7, as did Ge₂Sb₂Te₅, the best-measured film, while one laboratory's films and two Te-rich glasses mostly read high. It followed the changes among bulk Ge–Ga–Se glasses, but among like tellurides it did worse than assuming none. Other temperatures are unchecked, and many such glasses soften or crystallise below 600 K.", "at_300_k_w_per_m_k": 0.135, "along_x_y_and_z_at_300_k_w_per_m_k": [0.135, 0.146, 0.125], "by_temperature_w_per_m_k": {"100 K": 0.124, "150 K": 0.131, "200 K": 0.133, "250 K": 0.135, "300 K": 0.135, "400 K": 0.136, "500 K": 0.136, "600 K": 0.137}}, "run_times": ["r²SCAN+rVV10 relaxation, perturbation theory and Allen–Feldman sums in our DFT code (100 atoms): 837 s on 16 vCPUs (AMD EPYC)."]}